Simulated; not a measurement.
{"formula": "LaMnIn5", "space_group": "P4/mmm", "property": "magnetic ground state among collinear orders", "method": {"name": "r²SCAN", "program": "dft", "known_error": "On metals of V to Ni other than oxides and halides in our tests, it told rightly whether a magnet has a net moment or is an antiferromagnet in 82 of 96, made strong magnets' net moments 14% too large on average, and gave moments to 13 of 22 that have no magnetic order. Its competing phases and elements may have used any of our builds. Put on one zero, their energies agreed within 0.13 meV per atom in nine of ten, but about one magnetic run in fifty ended in another state."}, "notes": ["The moments are spins alone, and a site's is that within a sphere whose radius is about 0.4 of its atom's shortest bond.", "Plain r²SCAN's moments in the antiferromagnetic metals that we tested were about right where the measured ones are large, but 1 to 2 μB too high where those are about 2 μB or less. Plain r²SCAN also gives moments, small or large, to many metals that have no magnetic order."], "caution": "Some of these results are doubtful; see the notes after them.", "values": {"magnetic_order": "antiferromagnetic", "kind_of_order_is_decided_in_this_method": true, "net_moment_μB_per_formula_unit": 0.0, "site_moments_μB": {"La": [0.09, -0.09], "Mn": [3.76, -3.76]}, "list_of_orders": [{"order": "spins opposed in none of the Mn–Mn pairs at 4.78 Å and all at 7.72 Å", "energy_meV_per_magnetic_atom": -48}, {"order": "the ground state's order (spins opposed in all of the Mn–Mn pairs at 4.78 Å and none at 7.72 Å)", "energy_meV_per_magnetic_atom": -44}, {"order": "spins opposed in half of the Mn–Mn pairs at 4.78 Å and none at 7.72 Å", "energy_meV_per_magnetic_atom": -19.7}, {"order": "spins opposed in all of the Mn–Mn pairs at 4.78 Å and all at 7.72 Å", "energy_meV_per_magnetic_atom": -9.8}, {"order": "parallel spins", "energy_meV_per_magnetic_atom": 0}]}, "structure": {"cell": {"a": 4.801, "c": 7.665}, "sites": [["La", "1a", 0, 0, 0], ["Mn", "1b", 0, 0, 0.5], ["In", "1c", 0.5, 0.5, 0], ["In", "4i", 0, 0.5, 0.3049]], "relaxed_in": "r²SCAN", "starting_structure": "a calculated one from the Alexandria database"}, "ground_state": {"method": "r²SCAN", "program": "dft", "energy_above_hull_meV_per_atom": 0}, "notes_on_the_results": {"notes": ["By their coarse meshes of k-points, the list's energies can be several meV off.", "Spins are opposed in all of the Mn–Mn pairs at 4.80 Å and in none at 6.79 Å. The spins form alternating (110) layers, 3.4 Å apart.", "This is the lowest state found from six collinear starts. The list's distances and energies, per Mn, are from rougher runs with fewer k-points, on the structure relaxed from parallel spins. With the two compared states relaxed and with the full k-points, this state lies 36 meV per Mn below parallel spins. The order that is lowest in the list has no final run to set against this one, so the pattern of the opposed spins is in doubt. The list leaves out further states, from +15.7 up."]}}